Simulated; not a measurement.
{"formula": "ScMn4Ge6", "space_group": "I-42m", "property": "orbital make-up of the electronic states", "method": {"name": "r²SCAN, with Löwdin's projections of the states", "program": "our DFT code", "known_error": "In our tests on 61 crystals, our DFT code and VASP agreed within 0.05 eV on a centre and 1 point on a share nine times in ten, but another choice of orbitals often changes a share by 10 to 60% of itself, and typically moves a centre by 0.1 eV, or by 0.3 for an early metal's d and 0.7 for a metal's p."}, "notes": ["Our DFT code projects the states on free atoms' orbitals, made orthogonal by Löwdin's method, and our own script averages over energy, so counts and shares are approximate.", "A shell's centre is the mean energy of the middle 80% of its filled states, over all its element's atoms, and its marks are the means around their 10% and 90% points. Its count includes its share of the bonds, so a formally empty shell has one too.", "Energies are from the Fermi level, and states are counted down to −12 eV, or −17 for Sc 3d, Ge 4s and Ge 4p. A shell may have gaps between its marks, so its centre is a mean and needn't be a level. Weight in a distant band can pull a mark far out, and the centre too.", "Densities of states are of both spins, and are converged to about 5%, except beside narrow peaks and in dips. Those at the Fermi level are averaged over about 0.1 eV, so beside a steep edge they take in its tail.", "The rest of the states lies in shells that aren't named, such as most elements' outer s, or in no orbital, as between the atoms. Most metals' empty p shells aren't projected on, so their neighbours' counts and shares take in part of that weight.", "The d shell of Sc is wide enough to take in part of the neighbours' states, so its weight in the filled states and at the Fermi level can be too high.", "The remaining notes are on the crystal's structure and ground state.", "r²SCAN can give a metal moments that are too large, or that the real one lacks, and can choose the wrong order."], "caution": "The crystal's structure or ground state is in some doubt; see the notes after the results.", "values": {"filled_shells": {"Sc 3d": {"electrons_per_atom": 1.8, "centre_eV": -1.95, "lower_mark_eV": -6.6, "upper_mark_eV": -0.3}, "Mn 3d": {"electrons_per_atom": 5.9, "centre_eV": -2.21, "lower_mark_eV": -4.6, "upper_mark_eV": -0.6}, "Ge 4s": {"electrons_per_atom": 1.5, "centre_eV": -8.7, "lower_mark_eV": -11.1, "upper_mark_eV": -3.8}, "Ge 4p": {"electrons_per_atom": 2.8, "centre_eV": -3.43, "lower_mark_eV": -7.6, "upper_mark_eV": -1.0}}, "states_at_the_fermi_level_per_eV_per_atom": 0.27, "mean_states_per_eV_per_atom_in_ranges_from_the_fermi_level": {"−1.5 to 0 eV": 0.73, "−0.3 to 0 eV": 0.49, "0 to 0.3 eV": 0.37, "0 to 1.5 eV": 0.57}, "shares_at_the_fermi_level_percent": {"Mn 3d": 62, "Ge 4p": 23, "Sc 3d": 8, "Ge 4s": 3, "the rest": 4}, "states_at_the_fermi_level_per_eV_per_atom_of_its_element": {"Sc 3d": 0.23, "Mn 3d": 0.47, "Ge 4s": 0.013, "Ge 4p": 0.12}}, "structure": {"cell": {"a": 6.341, "c": 8.835}, "sites": [["Sc", "2a", 0, 0, 0], ["Mn", "8i", 0.1648, 0.1648, 0.4235], ["Ge", "4c", 0, 0.5, 0], ["Ge", "8i", 0.1873, 0.1873, 0.7059]], "relaxed_in": "r²SCAN", "starting_structure": "a calculated one from the Alexandria database"}, "ground_state": {"method": "r²SCAN", "program": "our DFT code", "energy_above_hull_meV_per_atom": 219, "magnetic_order": "antiferromagnetic"}, "notes_on_the_results": {"notes": ["Within 1.5 eV of the Fermi level the density of states, per eV and atom and averaged over about 0.1 eV, is highest (0.96) at −1.35 eV. Within 1.5 eV of the Fermi level it is lowest (0.24) at +0.10 eV.", "The remaining notes are on the crystal's structure and ground state.", "In its magnetic order, a distortion shifts atoms by up to 0.04 Å, which is averaged out in the structure that is given."]}, "run_times": {"this_property": ["Our DFT code, r²SCAN single point with density of states (22 atoms, 144 k-points, 968-point k-mesh for the density of states, spin-polarised): 5.1 min on 16 vCPUs (Intel Xeon)."]}}